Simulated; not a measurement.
{"formula": "ZnInAsTe", "space_group": "R3m", "property": "doping limits", "method": {"name": "r²SCAN+rVV10 supercells of the charged native defects, at one k-point, relaxed in VASP, given their energies by single points in our DFT code, corrected for their size, and set against HSE06's band edges", "program": "VASP 6.6.1 for the supercells' structures, with our DFT code for their energies, our DFT code for the band edges and the permittivity, and pydefect 0.10.1 for the correction", "known_error": "Where two crystals' limits differed by 0.75 eV or more, the one with the lower value had reached the higher measured carrier density in 26 of 26 p-type pairs, mostly against three oxides, and 36 of 47 n-type ones, and in wide gaps the limits can be too hopeful by 0.7 eV or more. Those tests had VASP's energies for the supercells, and not our DFT code's. The cells weren't relaxed again in our DFT code, which would usually change the energies only slightly."}, "notes": ["A limit is the Fermi level at which the first of these native defects costs nothing, and says nothing of whether a dopant dissolves or is shallow.", "The remaining notes are on the crystal's structure and ground state.", "Without spin–orbit coupling, a narrow gap in r²SCAN+rVV10 of a compound of Sb, Te, Hg or Tl can be too wide as well as too narrow.", "With spin–orbit coupling a gap in r²SCAN+rVV10 is usually too narrow, so it needn't be nearer the real one than the gap without."], "caution": "Some of these results are doubtful; see the notes after them.", "structure": {"cell": {"a": 4.303, "c": 21.095}, "sites": [["Zn", "3a", 0, 0, 0], ["In", "3a", 0, 0, 0.4875], ["As", "3a", 0, 0, 0.1149], ["Te", "3a", 0, 0, 0.6227]], "relaxed_in": "r²SCAN+rVV10", "starting_structure": "a calculated one, made by putting other elements into a structure from the Materials Project or the Crystallography Open Database and relaxing it with the learned potential PET-OMat"}, "values": {"host_band_gap_eV": 1.01, "p_type_limit_above_valence_band_eV": 0.08, "n_type_limit_below_conduction_band_eV": -0.22, "growth_for_these_limits": "the best for each doping"}, "ground_state": {"method": "r²SCAN+rVV10", "program": "our DFT code", "energy_above_hull_meV_per_atom": 10, "magnetic_order": "none"}, "notes_on_the_results": {"notes": ["The limits are from vacancies of Zn, In, As and Te; interstitial Zn, In, As and Te; the antisites Te on As, Te on Zn, Te on In, As on Zn, As on In, Zn on Te, Zn on As, In on Te, In on Zn, As on Te, Zn on In and In on As. Net charges are in brackets, with any spin. With its electrons paired, each is taken at its usual charges, or, if it has none, at growing charges of both signs, up to one that is too great for it, and beyond 4 only as far as its ions' full charges lead. Unpaired electrons are tried where one of those states has a level for them. A listed state needn't be the defect's stable one anywhere in the gap, and at a high charge may include carriers that the host traps beside it. The supercell has 48 atoms, and its images lie 11.4 Å apart. There, at one mean-value k-point, away from Γ, VASP relaxed 119 defect structures with PBEsol, and then, with r²SCAN+rVV10, each defect's best at each charge that it held. A relaxation stops, often at its first step in the second functional, once it is predicted to gain under 4 meV more in the first or 8 meV in the second, and that gain is counted. One that runs out of steps may have up to 50 meV left. The size correction (after Kumagai and Oba) uses a static permittivity of 12.9.", "Aligned by the mean electrostatic potential, HSE06's valence-band top lies 0.20 eV below r²SCAN+rVV10's, and its conduction-band bottom 0.16 eV above r²SCAN+rVV10's, whose gap is 0.66 eV with the supercell's settings. These values leave out spin–orbit coupling, which narrows the ground state's gap by 0.19 eV. The chemical potentials are bounded by the crystal's competing phases, calculated in our DFT code with r²SCAN+rVV10 at 0 K. Any lower form of its own formula is ignored. These energies put the crystal 10 meV per atom above its competing phases of other formulas, which is within the functional's error, so it is taken as level with them, which narrows the chemical potentials' range or fixes them.", "The formation energies and limits are from single points in our DFT code with r²SCAN+rVV10, at the same k-point, on the structures that VASP relaxed in that functional. The elements' energies are our DFT code's too, as the chemical potentials are. The structures, the spins and the orbitals that decide which states count are VASP's. So are r²SCAN's own gap and band edges above.", "p-type limit: 0.08 eV, counted from the valence-band top into the gap. With the Fermi level there, In on Zn (+) costs nothing. By HSE06's edges that is too near the edge to tell whether p-type doping is hindered. This is with chemical potentials, counted from the elements at 0 K, of −0.20 eV for Zn, −0.52 eV for In, −0.20 eV for As and −0.87 eV for Te, in equilibrium with solid InAs from the Materials Project, solid ZnTe from the Materials Project, solid Zn₃As₂ from the Materials Project and solid ZnAs₂ from the Materials Project.", "In that growth, with the Fermi level at the valence-band top, the formation energies, in the order in which the donors would pin it, are −0.08 eV for In on Zn (+), −0.07 eV for Te on As (+), 1.08 eV for As on In (2+), 1.72 eV for In on Te (3+), 1.19 eV for the Te vacancy (2+), 2.07 eV for the As vacancy (3+), 1.76 eV for interstitial In (2+, spin 1/2), 1.77 eV for Zn on Te (2+), 1.90 eV for In on Te (2+, spin 1/2), 2.96 eV for Zn on As (3+), 2.22 eV for Zn on As (2+, spin 1/2), 2.32 eV for Te on In (2+, spin 1/2), 2.33 eV for the As vacancy (2+, spin 1/2), 1.23 eV for As on In (+, spin 1/2), 2.48 eV for interstitial As (2+, spin 1/2), 1.39 eV for interstitial Zn (+, spin 1/2), 3.01 eV for Te on Zn (2+), 1.79 eV for As on Zn (+), 2.00 eV for the As vacancy (+), 2.18 eV for Zn on As (+), 2.20 eV for In on Te (+, spin 1), 2.25 eV for Zn on Te (+, spin 1/2), 2.33 eV for Te on In (+) and 3.12 eV for Te on Zn (+, spin 1/2). The energy of interstitial As (+) isn't given, since its structure may not be the lowest. The energy of interstitial In (+) isn't given, since its structure may not be the lowest. The energy of interstitial As (3+) isn't given, since its structure may not be the lowest. The energy of interstitial In (3+) isn't given, since its structure may not be the lowest. The energy of interstitial Zn (2+) isn't given, since its structure may not be the lowest. Where a defect costs more at a greater charge, by these energies it never takes that charge with the Fermi level in the gap. In on Zn (+) has 1 As at 2.61 Å and 3 Te at 2.82 Å, where Zn had 1 As at 2.42 Å and 3 Te at 2.65 Å.", "n-type limit: −0.22 eV, counted from the conduction-band bottom into the gap, and so inside the band. Only with the Fermi level there would Zn on In (−) cost nothing. By HSE06's edges that is too near the edge to tell whether n-type doping is hindered. This is with chemical potentials, counted from the elements at 0 K, of −0.59 eV for Zn, −0.40 eV for In, −0.32 eV for As and −0.48 eV for Te, in equilibrium with solid InAs from the Materials Project, solid ZnTe from the Materials Project, solid InTe (structure by analogy) and solid ZnIn₃AsTe₄ (structure by analogy). The limit depends on how stable solid InTe really is, for which only a predicted structure was used.", "In that growth, with the Fermi level at the conduction-band bottom, the formation energies, in the order in which the acceptors would pin it, are 0.22 eV for Zn on In (−), 0.26 eV for As on Te (−), 0.71 eV for the Zn vacancy (2−), 2.10 eV for the In vacancy (3−), 3.04 eV for the As vacancy (3−), 4.26 eV for the As vacancy (4−, spin 1/2), 2.63 eV for the As vacancy (2−, spin 1/2), 4.07 eV for Zn on As (3−), 2.72 eV for In on As (2−), 4.59 eV for In on Te (3−), 4.74 eV for the Te vacancy (3−, spin 1/2), 3.33 eV for Zn on As (2−, spin 1/2), 6.79 eV for Zn on Te (4−), 3.43 eV for the Te vacancy (2−), 5.45 eV for Zn on Te (3−, spin 1/2), 3.64 eV for In on Te (2−, spin 1/2), 4.08 eV for Zn on Te (2−), 2.06 eV for the As vacancy (−), 4.81 eV for interstitial As (2−, spin 1/2), 2.41 eV for In on As (−, spin 1/2), 2.94 eV for Zn on As (−), 3.14 eV for In on Te (−), 3.42 eV for the Te vacancy (−, spin 1/2), 3.69 eV for Zn on Te (−, spin 1/2) and 4.21 eV for interstitial Te (−, spin 1/2). The energy of interstitial As (−) isn't given, since its structure may not be the lowest. The energy of interstitial Te (2−) isn't given, since its structure may not be the lowest. The energy of interstitial As (3−) isn't given, since its structure may not be the lowest. Where a defect costs more at a greater charge, by these energies it never takes that charge with the Fermi level in the gap. Zn on In (−) has 3 As at 2.44 Å and 1 Te at 2.69 Å, where In had 3 As at 2.62 Å and 1 Te at 2.85 Å.", "Te on Zn (4+), Te on Zn (3+), Te on In (3+), As on Zn (3+), As on Zn (2+), Zn on Te (4+), Zn on Te (3+), Zn on As (5+), Zn on As (4+), In on Te (5+) and In on Te (4+) are left out, since each doesn't hold that charge here, and takes electrons from the valence band or from distant atoms. In on Zn (−) is left out, since it doesn't hold that charge here, and gives electrons to the conduction band or to distant atoms. Whether a defect holds a charge was tested only in PBEsol or r²SCAN, so a state that is left out might be held with the Fermi level between r²SCAN's band edge and HSE06's. Both limits lie beyond r²SCAN's own band edges, so such a state could pin the Fermi level sooner. A hole or an electron in a wide orbital that is made of a band's own states is taken to move with that band's edge from r²SCAN to HSE06. The formation energies above include that change, which is 0.39 eV for Zn on As (3+) and 0.16 eV for the Te vacancy (3−, spin 1/2)."]}, "run_times": {"this_property": ["Our DFT code, r²SCAN single point, 2 runs (4 atoms): 5 s (108 k-points) and 6 s (392 k-points) on 4 vCPUs.", "Our DFT code, r²SCAN single point with band energies, 5 runs (4 atoms, 196 k-points): from 7 s (bands at 4 k-points) to 19 s (bands at 150 k-points) on 4 vCPUs, summing to 52 s.", "Our DFT code, HSE06 single point with band energies (4 atoms, 196 k-points, bands at 2 k-points): 53 s on 16 vCPUs (AMD EPYC).", "Our DFT code, r²SCAN DFPT Γ-point phonons, permittivity and Born charges with their ground state (4 atoms, 392 k-points, further k-points of its own for the field's response): 73 s on 16 vCPUs (AMD EPYC).", "pydefect, finite-size charge corrections, 179 runs: 1 to 3 s each on 4 vCPUs, summing to 6.1 min.", "Our DFT code, r²SCAN+rVV10 single point, 58 runs (1 k-point): from 20 s (47 atoms, charged cell) to 2.6 min (48 atoms, spin-polarised, charged cell) on 4 vCPUs (Intel Xeon), summing to 42 min.", "Our DFT code, r²SCAN+rVV10 single point with band energies (4 atoms, 196 k-points, bands at 4 k-points): 9 s on 4 vCPUs (Intel Xeon).", "Its runs, timed or not, include those on the perfect crystal, and any on an element, but not those behind its hull of competing phases."]}}